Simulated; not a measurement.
{"formula": "BaSrNiWO6", "space_group": "F-43m", "property": "electric field gradients and quadrupole couplings", "method": {"name": "r²SCAN+U (U = 2.4 eV on Ni and 3 eV on W)", "program": "our DFT code", "known_error": "In our tests on 74 crystals, none a known magnet or with a U, 83 quadrupole couplings lay typically 10% from the measured ones, but small ones can be far off, and in four salts with nearly degenerate d orbitals Fe's Mössbauer splittings were mostly 1.6 to 3 times too large."}, "notes": ["The gradients are for atoms at rest. Vzz is the tensor's principal value of largest size. A coupling is the size of eQVzz/h, for the isotope's tabulated quadrupole moment Q (Stone, IAEA, INDC(NDS)-0833, 2021).", "Spin–orbit coupling is left out, which can move the gradients at and beside W. In our tests it moved some heavy elements' by next to nothing, and Bi's in Bi₂Se₃ by over half.", "The gradient at Ni is less sure than the known error says. In our repeats of gradients over 0.3 × 10²¹ V/m² that passed our other checks, our DFT code's and VASP's sizes differed by over a quarter at 17 of 48 sites of Ni and 12 of 44 of Ir, against 4% of all others.", "We haven't compared a gradient at W with measurement, so the known error doesn't cover it.", "The gradients are those of the magnetic state, whose order, uneven filling of the orbitals or slight distortion can give a site a gradient or an asymmetry that the structure's symmetry forbids. Where it makes a site's atoms differ, the largest is given. An NQR line leaves out the hyperfine field of that order, which would split it.", "The remaining notes are on the crystal's structure and ground state.", "In our tests on oxides of divalent Mn or Ni, the gap in r²SCAN with a U was mostly too narrow, by up to 1.8 eV.", "r²SCAN+U can choose the wrong magnetic order, or give one to a crystal that really has none."], "structure": {"cell": {"a": 7.997}, "sites": [["Ba", "4a", 0, 0, 0], ["Sr", "4b", 0.5, 0.5, 0.5], ["Ni", "4c", 0.25, 0.25, 0.25], ["W", "4d", 0.75, 0.75, 0.75], ["O", "24g", 0.5098, 0.25, 0.25]], "relaxed_in": "r²SCAN+U (U = 2.4 eV on Ni and 3 eV on W)", "starting_structure": "a calculated one from the Materials Project"}, "values": {"sites": {"Ba": {"Vzz_1e21_V_per_m2": 0.0}, "Sr": {"Vzz_1e21_V_per_m2": 0.0}, "Ni": {"Vzz_1e21_V_per_m2": 0.006, "asymmetry": 0.0, "isotope": "61Ni", "quadrupole_coupling_size_MHz": 0.024, "highest_NQR_line_MHz": 0.012}, "W": {"Vzz_1e21_V_per_m2": -0.101, "asymmetry": 0.0}, "O": {"Vzz_1e21_V_per_m2": 3.28, "asymmetry": 0.27, "Vzz_axis": "along ⟨100⟩ (along its bonds to Ni and W)", "isotope": "17O", "quadrupole_coupling_size_MHz": 2.03, "highest_NQR_line_MHz": 0.601}}}, "ground_state": {"method": "r²SCAN+U", "program": "our DFT code", "energy_above_hull_meV_per_atom": 11, "magnetic_order": "antiferromagnetic"}, "notes_on_the_results": {"notes": ["By Löwdin's projections, O's p orbital along the axis of Vzz holds 1.63 electrons, and the two across it 1.69 each on average. These counts move charge from anions to cations, so they compare only between sites with like neighbours, and to about 0.03 electron. In our tests an imbalance of under 0.2 electron followed the gradient poorly."]}, "run_times": {"this_property": ["Our DFT code, r²SCAN+U single point with electric field gradients (20 atoms, 256 k-points, spin-polarised): 33 s on 16 vCPUs (AMD EPYC).", "Our DFT code, r²SCAN+U single point (20 atoms, 256 k-points, spin-polarised): 52 s on 16 vCPUs (AMD EPYC).", "Together these used 23 vCPU-minutes."]}}